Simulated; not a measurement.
{"formula": "CaPd2F8", "space_group": "C2/m", "property": "relaxed structure and formation energy", "method": {"name": "r²SCAN", "program": "dft", "known_error": "On oxides and halides in our tests, it missed measured formation enthalpies by 0.07 eV per atom and volumes by 1% on average. Its competing phases and elements may have used any of our builds. Put on one zero, their energies agreed within 0.13 meV per atom in nine of ten, but about one magnetic run in fifty ended in another state."}, "notes": ["A learned potential took the relaxation's first steps, and DFT finished it. No distortion of lower symmetry was looked for, except any that an order of spins or orbitals brings, so the crystal may be unstable against one.", "The hull is built from a list of measured and predicted phases of these elements, in the same method. Most of those were relaxed by a learned potential and then loosely by DFT, which in a few left the potential's cell as it was.", "In our tests the cohesive energies of 22 transition metals missed by 0.4 eV per atom on average, and a compound carries its elements' errors in proportion.", "A label such as F1 counts that element's sites, in the structure's order.", "The formation energy is relative to fcc Ca, fcc Pd (ferromagnetic in r²SCAN, unlike the real metal; the moments lower that metal by about 10 meV per Pd atom) and F₂ molecules.", "Our list of phases has no other structure of this formula, so none was compared.", "Its gap is called direct or indirect in the zone of the magnetic cell, which is twice as large as the crystal's primitive cell and folds its bands.", "r²SCAN can choose the wrong magnetic order, or give one to a crystal that really has none."], "caution": "Some of these results are doubtful; see the notes after them.", "structure": {"cell": {"a": 9.705, "b": 7.202, "c": 4.492, "beta": 93.79}, "sites": [["Ca", "2a", 0, 0, 0], ["Pd", "4i", 0.3821, 0, 0.7421], ["F", "4i", 0.1842, 0, 0.7299], ["F", "4i", 0.4102, 0, 0.2445], ["F", "8j", 0.1148, 0.2323, 0.2528]], "relaxed_in": "r²SCAN", "before_relaxation": {"source": "a calculated one from the Alexandria database", "space_group": "C2/m", "cell": {"a": 9.966, "b": 7.276, "c": 4.527, "beta": 91.71}, "sites": [["Ca", "2a", 0, 0, 0], ["Pd", "4i", 0.3844, 0, 0.7471], ["F", "4i", 0.1891, 0, 0.7343], ["F", "4i", 0.4101, 0, 0.2476], ["F", "8j", 0.1118, 0.2303, 0.2507]]}}, "values": {"formation_energy_eV_per_atom": -2.167, "energy_above_hull_meV_per_atom": 69, "cohesive_energy_eV_per_atom": 3.74, "band_gap_eV": 1.45, "gap_is_direct": false, "least_direct_gap_eV": 1.48, "density_g_per_cm3": 4.29, "volume_Å3_per_atom": 14.24, "magnetic_order": "antiferromagnetic", "kind_of_order_is_decided_in_this_method": true, "net_moment_μB_per_formula_unit": 0.0, "dimensions_of_bonding": 3, "is_polar": false, "nearest_neighbours_Å": {"Pd–F": 1.92, "Ca–F": 2.23}, "neighbours": {"Ca": "6 F (2 at 2.23 and 4 at 2.27 Å) [CaF₆ octahedron, angles 84 to 96°]", "Pd": "6 F (4 at 1.92 to 2.01 and 2 at 2.26 to 2.27 Å)", "F1": "1 Pd at 1.92 Å and 1 Ca at 2.23 Å", "F2": "3 Pd (1 at 2.01, 1 at 2.26 and 1 at 2.27 Å)", "F3": "1 Pd at 1.93 Å and 1 Ca at 2.27 Å"}, "shortest_distances_of_other_pairs_Å": {"Pd–Pd": 3.15, "Ca–Pd": 3.93}, "lowest_mixture_of_other_formulas": [{"formula": "PdF3", "space_group": "R-3", "share_of_atoms": 0.727, "formation_energy_eV_per_atom": -1.483, "structure_is_from": "our own calculations"}, {"formula": "CaF2", "space_group": "Fm-3m", "share_of_atoms": 0.273, "formation_energy_eV_per_atom": -4.245, "structure_is_from": "the Materials Project"}], "energy_above_that_mixture_meV_per_atom": 69}, "notes_on_the_results": {"notes": ["Through its 6 F, Ca shares corners with 6 Pd. Through its 6 F, Pd shares edges with 2 Pd, and corners with 3 Ca and 2 Pd (Pd–F–Pd 166°).", "Without a U, the gap in r²SCAN of a compound with moments on an open d shell can be several times too narrow."]}, "run_times": {"relaxation_and_ground_state": ["The learned potential PET-MAD, first guess at the structure, which DFT may not use (11 atoms): 25 s on 4 vCPUs (AMD EPYC).", "r²SCAN single point, 7 runs (11 atoms): from 10 s (192 k-points, light settings) to 15 s (72 k-points, spin-polarised) on 4 vCPUs (AMD EPYC), summing to 88 s.", "r²SCAN single point, 17 runs: from 10 s (11 atoms, 252 k-points, spin-polarised) to 24 s (22 atoms, 120 k-points, spin-polarised) on 16 vCPUs (AMD EPYC), summing to 4.2 min.", "r²SCAN relaxation, 6 runs: from 12 s (11 atoms, 252 k-points, 7 steps) to 24 s (11 atoms, 252 k-points, spin-polarised, 7 steps) on 16 vCPUs (AMD EPYC), summing to 1.8 min.", "r²SCAN single point with band energies, 3 runs (22 atoms, 120 k-points, spin-polarised): from 20 s (bands at 26 k-points) to 37 s (bands at 90 k-points) on 16 vCPUs (AMD EPYC), summing to 84 s.", "Together these used 2.1 vCPU-hours."]}}